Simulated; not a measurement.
{"formula": "In2AlCrSe6", "space_group": "C2/c", "property": "relaxed structure and formation energy", "method": {"name": "r²SCAN", "program": "dft", "known_error": "On compounds other than oxides and halides in our tests, it missed measured formation enthalpies by 0.06 eV per atom and volumes by 1.6% on average. Its competing phases and elements may have used any of our builds. Put on one zero, their energies agreed within 0.13 meV per atom in nine of ten, but about one magnetic run in fifty ended in another state."}, "notes": ["A learned potential took the relaxation's first steps, and DFT finished it. No distortion of lower symmetry was looked for, except any that an order of spins or orbitals brings, so the crystal may be unstable against one.", "The hull is built from a list of measured and predicted phases of these elements, in the same method. Most of those were relaxed by a learned potential and then loosely by DFT, which in a few left the potential's cell as it was.", "In our tests the cohesive energies of 22 transition metals missed by 0.4 eV per atom on average, and a compound carries its elements' errors in proportion.", "A label such as Se1 counts that element's sites, in the structure's order.", "Our list of phases has no other structure of this formula, so none was compared.", "Its gap is called direct or indirect in the zone of the magnetic cell, which is twice as large as the crystal's primitive cell and folds its bands.", "r²SCAN can choose the wrong magnetic order, or give one to a crystal that really has none."], "caution": "Some of these results are doubtful; see the notes after them.", "values": {"formation_energy_eV_per_atom": -0.744, "energy_above_hull_meV_per_atom": 78, "cohesive_energy_eV_per_atom": 3.45, "band_gap_eV": 0.85, "gap_is_direct": false, "least_direct_gap_eV": 1.0, "density_g_per_cm3": 5.33, "volume_Å3_per_atom": 24.38, "magnetic_order": "antiferromagnetic", "kind_of_order_is_decided_in_this_method": true, "net_moment_μB_per_formula_unit": 0.0, "dimensions_of_bonding": 3, "is_polar": false, "nearest_neighbours_Å": {"Al–Se": 2.52, "Cr–Se": 2.55, "In–Se": 2.56}, "neighbours": {"In": "4 Se (2 at 2.56, 1 at 2.58 and 1 at 2.71 Å) [InSe₄ tetrahedron, angles 100 to 121°]", "Al": "6 Se (2 at 2.52, 2 at 2.54 and 2 at 2.59 Å) [AlSe₆ octahedron, angles 81 to 99°]", "Cr": "6 Se (2 at 2.55, 2 at 2.59 and 2 at 2.61 Å) [CrSe₆ octahedron, angles 81 to 103°]", "Se1": "2 Cr at 2.59 and 2.61 Å, 1 Al at 2.59 Å and 1 In at 2.71 Å", "Se2": "1 Al at 2.52 Å, 1 Cr at 2.55 Å and 1 In at 2.56 Å", "Se3": "1 Al at 2.54 Å and 2 In at 2.56 and 2.58 Å"}, "shortest_distances_of_other_pairs_Å": {"Al–Cr": 3.87, "Cr–Cr": 3.89}, "lowest_mixture_of_other_formulas": [{"formula": "In2Se3", "space_group": "P6_1", "share_of_atoms": 0.5, "formation_energy_eV_per_atom": -0.692, "structure_is_from": "the Materials Project"}, {"formula": "AlCrSe3", "space_group": "Pnma", "share_of_atoms": 0.5, "formation_energy_eV_per_atom": -0.952, "structure_is_by_analogy": true}], "energy_above_that_mixture_meV_per_atom": 78}, "structure": {"cell": {"a": 12.681, "b": 11.6, "c": 6.72, "beta": 99.46}, "sites": [["In", "8f", 0.179, 0.0975, 0.2906], ["Al", "4e", 0, 0.7494, 0.25], ["Cr", "4e", 0, 0.4159, 0.25], ["Se", "8f", 0.1055, 0.4165, 0.614], ["Se", "8f", 0.1176, 0.2788, 0.0874], ["Se", "8f", 0.1302, 0.1046, 0.6455]], "relaxed_in": "r²SCAN", "before_relaxation": {"source": "a calculated one from the Alexandria database", "space_group": "C2/c", "cell": {"a": 12.813, "b": 11.651, "c": 6.764, "beta": 99.17}, "sites": [["In", "8f", 0.1785, 0.0974, 0.2905], ["Al", "4e", 0, 0.7495, 0.25], ["Cr", "4e", 0, 0.416, 0.25], ["Se", "8f", 0.104, 0.4173, 0.6123], ["Se", "8f", 0.1168, 0.2802, 0.0861], ["Se", "8f", 0.1357, 0.1091, 0.6522]]}}, "notes_on_the_results": {"notes": ["Through its 4 Se, In shares corners with 2 In (In–Se–In 104°), 4 Al and 3 Cr. Through its 6 Se, Al shares edges with 3 Cr, and corners with 8 In. Through its 6 Se, Cr shares edges with 3 Al and 2 Cr, and corners with 6 In.", "The formation energy is relative to tetragonal In, fcc Al, antiferromagnetic bcc Cr and trigonal Se.", "Without a U, the gap in r²SCAN of a compound with moments on an open d shell can be several times too narrow."]}, "run_times": {"relaxation_and_ground_state": ["The learned potential PET-OMat, first guess at the structure, which DFT may not use (20 atoms): 12 s on 4 vCPUs (AMD EPYC).", "r²SCAN single point, 2 runs (20 atoms): 19 s (30 k-points, light settings) and 29 s (24 k-points, spin-polarised) on 4 vCPUs (AMD EPYC).", "r²SCAN single point, 17 runs (spin-polarised): from 13 s (20 atoms, 32 k-points, light settings) to 47 s (40 atoms, 48 k-points) on 16 vCPUs (AMD EPYC), summing to 6.6 min.", "r²SCAN relaxation (20 atoms, 48 k-points, spin-polarised, 7 steps): 40 s on 16 vCPUs (AMD EPYC).", "r²SCAN single point with band energies, 4 runs (40 atoms, 48 k-points, spin-polarised): from 46 s (bands at 10 k-points) to 1.9 min (bands at 47 k-points) on 16 vCPUs (AMD EPYC), summing to 4.7 min.", "Together these used 3.3 vCPU-hours."]}}